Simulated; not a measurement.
{"series": "Responses to fields and strains: GaN with n Ca on cation sites and n Zr on cation sites, in a cell of 48 formula units, as a film at +2% strain", "what_changes": "the number n", "about": "These values are gathered from the members' own records, and the series may have further members that aren't given here. A pair of members is compared in the methods that have both. The methods disagree on it if two put it in opposite orders, each by more than any stated margin, and it's otherwise too close to tell if one is within that margin. Signs are counted likewise. A percentage is null where the mean size is within the margin. Agreement between methods doesn't show that they're right.", "quantities": [{"quantity": "the wurtzite phase's static permittivity along c", "methods_and_checks": ["DFT, for one domain at 0 K, from structures that the learned potential PET-MAD proposed. Each functional has its own relaxations. Against measurements, the static permittivity of stress-free cells in r²SCAN+rVV10 had errors of +0 to +1% (2 values) in GaN."], "members": [{"member": "n = 0 (Ga48N48)", "r²SCAN+rVV10": 10.78, "r²SCAN": 10.85, "PBEsol": 11.48, "LDA": 10.97}, {"member": "n = 4 (Ga40Ca4Zr4N48)", "r²SCAN+rVV10": 13.19, "r²SCAN": 13.28, "PBEsol": 14.12, "LDA": 13.62}, {"member": "n = 8 (Ga32Ca8Zr8N48)", "r²SCAN+rVV10": 15.4, "r²SCAN": 15.64, "PBEsol": 16.53, "LDA": 16.01}], "agreement": {"margin": 0.05, "all methods": {"on_each_member's_sign": {"agree": 3, "disagree": 0}, "on_each_pair's_order": {"agree": 3, "disagree": 0}}, "r²SCAN against r²SCAN+rVV10": {"on_each_member's_sign": {"agree": 3, "disagree": 0}, "on_each_pair's_order": {"agree": 3, "disagree": 0}, "mean_difference": 0.133, "mean_absolute_difference_as_percent_of_the_mean_size": 1.0, "mean_absolute_difference_in_changes_between_members_as_percent_of_their_mean_size": 3.7}, "PBEsol against r²SCAN+rVV10": {"on_each_member's_sign": {"agree": 3, "disagree": 0}, "on_each_pair's_order": {"agree": 3, "disagree": 0}, "mean_difference": 0.92, "mean_absolute_difference_as_percent_of_the_mean_size": 7.0, "mean_absolute_difference_in_changes_between_members_as_percent_of_their_mean_size": 9.3}, "LDA against r²SCAN+rVV10": {"on_each_member's_sign": {"agree": 3, "disagree": 0}, "on_each_pair's_order": {"agree": 3, "disagree": 0}, "mean_difference": 0.41, "mean_absolute_difference_as_percent_of_the_mean_size": 3.1, "mean_absolute_difference_in_changes_between_members_as_percent_of_their_mean_size": 9.1}}}, {"quantity": "the wurtzite phase's e33, in C/m²", "methods_and_checks": ["DFT, for one domain at 0 K, from structures that the learned potential PET-MAD proposed. Each functional has its own relaxations. This quantity wasn't checked against measurements in GaN."], "members": [{"member": "n = 0 (Ga48N48)", "r²SCAN+rVV10": 1.02, "r²SCAN": 0.96, "PBEsol": 0.97, "LDA": 1.03}, {"member": "n = 4 (Ga40Ca4Zr4N48)", "r²SCAN+rVV10": 1.52, "r²SCAN": 1.45, "PBEsol": 1.52, "LDA": 1.6}, {"member": "n = 8 (Ga32Ca8Zr8N48)", "r²SCAN+rVV10": 1.96, "r²SCAN": 1.83, "PBEsol": 1.99, "LDA": 2.16}], "agreement": {"margin": 0.015, "all methods": {"on_each_member's_sign": {"agree": 3, "disagree": 0}, "on_each_pair's_order": {"agree": 3, "disagree": 0}}, "r²SCAN against r²SCAN+rVV10": {"on_each_member's_sign": {"agree": 3, "disagree": 0}, "on_each_pair's_order": {"agree": 3, "disagree": 0}, "mean_difference": -0.0867, "mean_absolute_difference_as_percent_of_the_mean_size": 5.8, "mean_absolute_difference_in_changes_between_members_as_percent_of_their_mean_size": 7.4}, "PBEsol against r²SCAN+rVV10": {"on_each_member's_sign": {"agree": 3, "disagree": 0}, "on_each_pair's_order": {"agree": 3, "disagree": 0}, "mean_difference": -0.00667, "mean_absolute_difference_as_percent_of_the_mean_size": 1.8, "mean_absolute_difference_in_changes_between_members_as_percent_of_their_mean_size": 8.5}, "LDA against r²SCAN+rVV10": {"on_each_member's_sign": {"agree": 3, "disagree": 0}, "on_each_pair's_order": {"agree": 3, "disagree": 0}, "mean_difference": 0.0967, "mean_absolute_difference_as_percent_of_the_mean_size": 6.4, "mean_absolute_difference_in_changes_between_members_as_percent_of_their_mean_size": 20.2}}}, {"quantity": "the wurtzite phase's d33 with its plane clamped, in pm/V", "methods_and_checks": ["DFT, for one domain at 0 K, from structures that the learned potential PET-MAD proposed. Each functional has its own relaxations. This quantity wasn't checked against measurements in GaN."], "members": [{"member": "n = 0 (Ga48N48)", "r²SCAN+rVV10": 2.81, "r²SCAN": 2.67, "PBEsol": 2.85, "LDA": 2.82}, {"member": "n = 4 (Ga40Ca4Zr4N48)", "r²SCAN+rVV10": 5.77, "r²SCAN": 5.53, "PBEsol": 6.14, "LDA": 6.11}, {"member": "n = 8 (Ga32Ca8Zr8N48)", "r²SCAN+rVV10": 10.47, "r²SCAN": 9.79, "PBEsol": 11.46, "LDA": 11.85}], "agreement": {"margin": 0.05, "all methods": {"on_each_member's_sign": {"agree": 3, "disagree": 0}, "on_each_pair's_order": {"agree": 3, "disagree": 0}}, "r²SCAN against r²SCAN+rVV10": {"on_each_member's_sign": {"agree": 3, "disagree": 0}, "on_each_pair's_order": {"agree": 3, "disagree": 0}, "mean_difference": -0.353, "mean_absolute_difference_as_percent_of_the_mean_size": 5.6, "mean_absolute_difference_in_changes_between_members_as_percent_of_their_mean_size": 7.0}, "PBEsol against r²SCAN+rVV10": {"on_each_member's_sign": {"agree": 3, "disagree": 0}, "on_each_pair's_order": {"agree": 3, "disagree": 0}, "mean_difference": 0.467, "mean_absolute_difference_as_percent_of_the_mean_size": 7.3, "mean_absolute_difference_in_changes_between_members_as_percent_of_their_mean_size": 12.4}, "LDA against r²SCAN+rVV10": {"on_each_member's_sign": {"agree": 3, "disagree": 0}, "on_each_pair's_order": {"agree": 3, "disagree": 0}, "mean_difference": 0.577, "mean_absolute_difference_as_percent_of_the_mean_size": 9.1, "mean_absolute_difference_in_changes_between_members_as_percent_of_their_mean_size": 17.9}}}, {"quantity": "the wurtzite phase's thickness coupling kt², in %", "methods_and_checks": ["DFT, for one domain at 0 K, from structures that the learned potential PET-MAD proposed. Each functional has its own relaxations. This quantity wasn't checked against measurements in GaN."], "members": [{"member": "n = 0 (Ga48N48)", "r²SCAN+rVV10": 2.9, "r²SCAN": 2.6, "PBEsol": 2.7, "LDA": 2.9}, {"member": "n = 4 (Ga40Ca4Zr4N48)", "r²SCAN+rVV10": 7.0, "r²SCAN": 6.4, "PBEsol": 6.9, "LDA": 7.5}, {"member": "n = 8 (Ga32Ca8Zr8N48)", "r²SCAN+rVV10": 13.1, "r²SCAN": 11.4, "PBEsol": 13.5, "LDA": 15.3}], "agreement": {"margin": 0.15, "all methods": {"on_each_member's_sign": {"agree": 3, "disagree": 0}, "on_each_pair's_order": {"agree": 3, "disagree": 0}}, "r²SCAN against r²SCAN+rVV10": {"on_each_member's_sign": {"agree": 3, "disagree": 0}, "on_each_pair's_order": {"agree": 3, "disagree": 0}, "mean_difference": -0.867, "mean_absolute_difference_as_percent_of_the_mean_size": 11.3, "mean_absolute_difference_in_changes_between_members_as_percent_of_their_mean_size": 13.7}, "PBEsol against r²SCAN+rVV10": {"on_each_member's_sign": {"agree": 3, "disagree": 0}, "on_each_pair's_order": {"agree": 3, "disagree": 0}, "mean_difference": 0.0333, "mean_absolute_difference_as_percent_of_the_mean_size": 3.0, "mean_absolute_difference_in_changes_between_members_as_percent_of_their_mean_size": 5.9}, "LDA against r²SCAN+rVV10": {"on_each_member's_sign": {"agree": 3, "disagree": 0}, "on_each_pair's_order": {"agree": 3, "disagree": 0}, "mean_difference": 0.9, "mean_absolute_difference_as_percent_of_the_mean_size": 11.7, "mean_absolute_difference_in_changes_between_members_as_percent_of_their_mean_size": 21.6}}}, {"quantity": "the wurtzite phase's C33, in GPa", "methods_and_checks": ["DFT, for one domain at 0 K, from structures that the learned potential PET-MAD proposed. Each functional has its own relaxations. Against measurements, the stiffness of stress-free cells in r²SCAN+rVV10 had errors of −2 to +5% (5 values) in GaN."], "members": [{"member": "n = 0 (Ga48N48)", "r²SCAN+rVV10": 362.0, "r²SCAN": 359.0, "PBEsol": 343.0, "LDA": 367.0}, {"member": "n = 4 (Ga40Ca4Zr4N48)", "r²SCAN+rVV10": 263.0, "r²SCAN": 262.0, "PBEsol": 247.0, "LDA": 263.0}, {"member": "n = 8 (Ga32Ca8Zr8N48)", "r²SCAN+rVV10": 187.0, "r²SCAN": 186.0, "PBEsol": 174.0, "LDA": 182.0}], "agreement": {"margin": 1.5, "all methods": {"on_each_member's_sign": {"agree": 3, "disagree": 0}, "on_each_pair's_order": {"agree": 3, "disagree": 0}}, "r²SCAN against r²SCAN+rVV10": {"on_each_member's_sign": {"agree": 3, "disagree": 0}, "on_each_pair's_order": {"agree": 3, "disagree": 0}, "mean_difference": -1.67, "mean_absolute_difference_as_percent_of_the_mean_size": 0.6, "mean_absolute_difference_in_changes_between_members_as_percent_of_their_mean_size": 1.1}, "PBEsol against r²SCAN+rVV10": {"on_each_member's_sign": {"agree": 3, "disagree": 0}, "on_each_pair's_order": {"agree": 3, "disagree": 0}, "mean_difference": -16.0, "mean_absolute_difference_as_percent_of_the_mean_size": 5.9, "mean_absolute_difference_in_changes_between_members_as_percent_of_their_mean_size": 3.4}, "LDA against r²SCAN+rVV10": {"on_each_member's_sign": {"agree": 3, "disagree": 0}, "on_each_pair's_order": {"agree": 3, "disagree": 0}, "mean_difference": 0.0, "mean_absolute_difference_as_percent_of_the_mean_size": 1.2, "mean_absolute_difference_in_changes_between_members_as_percent_of_their_mean_size": 5.7}}}]}